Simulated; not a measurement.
{"formula": "MoTeS", "space_group": "R3m", "property": "band gap under pressure", "method": {"name": "r²SCAN+rVV10, from cells of slightly less and more volume with the shape and atoms relaxed, at 0 K", "program": "dft", "known_error": "In our tests of r²SCAN on nine mostly stiff crystals without moments, the gap's dE/d ln V was on average 1.0 eV from the measured one and its dE/dP 7 meV per GPa, though a soft crystal's error per GPa can be many times that."}, "notes": ["Its molecules, chains or layers are only weakly bound to one another, so the modulus, and any slope per GPa, is rough.", "The slopes leave out spin–orbit coupling, which can change them.", "The remaining notes are on the crystal's structure and ground state.", "Without spin–orbit coupling, a narrow gap in r²SCAN+rVV10 of a compound of Sb, Te, Hg or Tl can be too wide as well as too narrow."], "structure": {"cell": {"a": 3.355, "c": 19.643}, "sites": [["Mo", "3a", 0, 0, 0], ["Te", "3a", 0, 0, 0.4298], ["S", "3a", 0, 0, 0.2588]], "relaxed_in": "r²SCAN+rVV10", "starting_structure": "a calculated one from the Open Quantum Materials Database"}, "values": {"gap_slope_with_pressure_meV_per_GPa": -69.4, "gap_slope_with_log_volume_eV": 2.84, "least_direct_gap_slope_with_log_volume_eV": -1.17, "hydrostatic_bulk_modulus_GPa": 40.9}, "ground_state": {"method": "r²SCAN+rVV10", "program": "dft", "energy_above_hull_meV_per_atom": 56, "band_gap_eV": 0.6, "band_gap_with_spin_orbit_eV": 0.59, "magnetic_order": "none"}, "notes_on_the_results": {"notes": ["With 2% less and more volume (steps of 0.02 in ln V), and the shape and atoms relaxed, the pressure changes by +0.92 and −0.72 GPa, which is a bulk modulus of 40.9 GPa. Each 1% of volume changes a by 0.13% and c by 0.74%.", "The r²SCAN+rVV10 gap changes by −59 meV when squeezed and by +55 meV when stretched, so dE/d ln V is 2.84 eV and dE/dP is −69.4 meV per GPa.", "The least direct gap changes by +23 meV when squeezed and by −24 meV when stretched, so its dE/d ln V is −1.17 eV and its dE/dP is 28.7 meV per GPa."]}, "run_times": {"this_property": ["r²SCAN+rVV10 relaxation in a fixed cell, 5 runs (3 atoms, 722 k-points): from 12 s (1 step) to 17 s (4 steps) on 4 vCPUs (AMD EPYC), summing to 74 s.", "r²SCAN+rVV10 single point with band energies, 3 runs (3 atoms, 432 k-points, bands at 59 k-points): 8 to 10 s each on 4 vCPUs (AMD EPYC), summing to 27 s.", "Together these used 6.7 vCPU-minutes."]}}